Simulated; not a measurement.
{"formula": "NaFe2Br6", "space_group": "C2", "property": "Bader charges", "method": {"name": "r²SCAN+U+rVV10 (U = 2.5 eV on Fe), with Bader's analysis of the density", "program": "our DFT code", "known_error": "In our tests on over 100 crystals, our DFT code's and VASP's mean charges of an element differed by 0.01 e in the median, and by about 0.3 e at most, in perchlorates, where our DFT code's match a calculation with all the electrons."}, "notes": ["Sites are numbered by element in the order of the structure's list, and are given only where an element's atoms differ by 0.05 e or more.", "A Bader charge is not an oxidation state: in a salt it's usually smaller, and in an alloy it also counts how the atoms share the space.", "Our own script averages the atoms' charges, and gives any maximum of the density on a bond between two like atoms of a non-metal or metalloid to those atoms.", "The remaining notes are on the crystal's structure and ground state.", "In our tests on five chlorides and bromides, the gap in r²SCAN with a U was up to 1.5 eV too narrow.", "r²SCAN+U+rVV10 can choose the wrong magnetic order, or give one to a crystal that really has none.", "With a U, an order of the d orbitals can distort a crystal far more than it really does."], "caution": "The crystal's structure or ground state is in some doubt; see the notes after the results.", "structure": {"cell": {"a": 13.378, "b": 12.155, "c": 6.843, "beta": 100.6}, "sites": [["Na", "2a", 0, 0, 0], ["Na", "2b", 0, 0.2078, 0.5], ["Fe", "4c", 0.1933, 0.5204, 0.5455], ["Fe", "4c", 0.2006, 0.6942, 0.0382], ["Br", "4c", 0.1167, 0.1878, 0.8894], ["Br", "4c", 0.1176, 0.8401, 0.8451], ["Br", "4c", 0.1279, 0.0175, 0.3981], ["Br", "4c", 0.1308, 0.368, 0.3569], ["Br", "4c", 0.1314, 0.681, 0.3617], ["Br", "4c", 0.1338, 0.5182, 0.8539]], "relaxed_in": "r²SCAN+U+rVV10 (U = 2.5 eV on Fe)", "starting_structure": "a calculated one from the Alexandria database"}, "values": {"mean_charges_e": {"Na": 0.87, "Fe": 1.31, "Br": -0.58}, "charges_of_unlike_sites_e": {"Fe1": 1.42, "Fe2": 1.2, "Br1": -0.69, "Br2": -0.65, "Br3": -0.58, "Br4": -0.53, "Br5": -0.52, "Br6": -0.53}, "mean_basin_volumes_Å3": {"Na": 9.4, "Fe": 13.7, "Br": 39.4}}, "ground_state": {"method": "r²SCAN+U+rVV10", "program": "our DFT code", "energy_above_hull_meV_per_atom": 69, "magnetic_order": "antiferromagnetic", "kind_of_order_is_decided_in_this_method": false}, "notes_on_the_results": {"notes": ["The remaining notes are on the crystal's structure and ground state.", "The crystal's relaxation began in space group C2/c with 18 atoms in the primitive cell, and didn't keep that symmetry.", "The magnetic order is undecided, since the lowest states are too close to rank with confidence.", "The gap depends on the order: in r²SCAN+U+rVV10 and on the same k-points, another state, with a net moment of 1.0 μB per formula unit, has a gap that is 0.07 eV narrower."]}, "run_times": {"this_property": ["Our DFT code, r²SCAN+U+rVV10 single point with Bader charges (18 atoms, 75 k-points, spin-polarised): 85 s on 16 vCPUs (AMD EPYC)."]}}